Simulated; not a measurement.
{"series": "Cu in the voids of amorphous Ti–Si–N with 43 to 50% N", "what_changes": "the share of Si", "about": "These values are gathered from the members' own records, and the series may have further members that aren't given here. A pair of members is compared in the methods that have both. The methods disagree on it if two put it in opposite orders, each by more than any stated margin, and it's otherwise too close to tell if one is within that margin. Signs are counted likewise. A percentage is null where the mean size is within the margin. Agreement between methods doesn't show that they're right.", "quantities": [{"quantity": "the mean solution energy of an extra atom that was put into a void, against its element, in eV", "methods_and_checks": ["Plane-wave PAW DFT, on paths that a learned potential proposed, in cells of 100 to 120 atoms that learned potentials quenched. The other methods are single points on them, and PBEsol's and RPBE's are scaled to their own volumes. This missed its check. It rests on three loose measurements of Cu's activation energy, with a mark of 25% on average. The last probably includes the energy of solution, and our mean top over the element is 58% under it. We found no value that we could use for amorphous Ta–N, Ta–Si–N, Ti–Si–N, W–N or a carbide. In 32 scored cases in metallic glasses the same barrier was on average 53% off, and too low in all. So these single hops' barriers and rates shouldn't be taken for those of long-range diffusion. No solution energy was checked. Sites differ, so in nitrides and carbides a case's mean solution energy has a standard error of about 0.24 eV (34% of its typical size), and its mean barrier one of 0.23 eV (18%). In other hosts those are 0.16 eV (26%) and 0.18 eV (16%)."], "members": [{"member": "amorphous TiN", "note": "Its record has doubts on 1 of 4 places.", "r²SCAN": 1.27, "PBEsol": 1.0, "RPBE": 1.38}, {"member": "amorphous Ti₄₂Si₈N₅₀", "r²SCAN": 0.69, "PBEsol": 0.47, "RPBE": 0.83}, {"member": "amorphous Ti₃₅Si₂₂N₄₃"}]}, {"quantity": "the mean barrier of the lowest single hop that was found from where it came to rest, in eV", "methods_and_checks": ["Plane-wave PAW DFT, on paths that a learned potential proposed, in cells of 100 to 120 atoms that learned potentials quenched. The other methods are single points on them, and PBEsol's and RPBE's are scaled to their own volumes. This missed its check. It rests on three loose measurements of Cu's activation energy, with a mark of 25% on average. The last probably includes the energy of solution, and our mean top over the element is 58% under it. We found no value that we could use for amorphous Ta–N, Ta–Si–N, Ti–Si–N, W–N or a carbide. In 32 scored cases in metallic glasses the same barrier was on average 53% off, and too low in all. So these single hops' barriers and rates shouldn't be taken for those of long-range diffusion. No solution energy was checked. Sites differ, so in nitrides and carbides a case's mean solution energy has a standard error of about 0.24 eV (34% of its typical size), and its mean barrier one of 0.23 eV (18%). In other hosts those are 0.16 eV (26%) and 0.18 eV (16%)."], "members": [{"member": "amorphous TiN", "note": "Its record has doubts on 1 of 4 places.", "r²SCAN": 1.23, "PBEsol": 1.28, "RPBE": 1.07}, {"member": "amorphous Ti₄₂Si₈N₅₀", "r²SCAN": 1.09, "PBEsol": 1.07, "RPBE": 1.0}, {"member": "amorphous Ti₃₅Si₂₂N₄₃"}]}, {"quantity": "the mean energy at that hop's top, against the guest's element, in eV", "methods_and_checks": ["Plane-wave PAW DFT, on paths that a learned potential proposed, in cells of 100 to 120 atoms that learned potentials quenched. The other methods are single points on them, and PBEsol's and RPBE's are scaled to their own volumes. This missed its check. It rests on three loose measurements of Cu's activation energy, with a mark of 25% on average. The last probably includes the energy of solution, and our mean top over the element is 58% under it. We found no value that we could use for amorphous Ta–N, Ta–Si–N, Ti–Si–N, W–N or a carbide. In 32 scored cases in metallic glasses the same barrier was on average 53% off, and too low in all. So these single hops' barriers and rates shouldn't be taken for those of long-range diffusion. No solution energy was checked. Sites differ, so in nitrides and carbides a case's mean solution energy has a standard error of about 0.24 eV (34% of its typical size), and its mean barrier one of 0.23 eV (18%). In other hosts those are 0.16 eV (26%) and 0.18 eV (16%)."], "members": [{"member": "amorphous TiN", "note": "Its record has doubts on 1 of 4 places.", "r²SCAN": 2.5, "PBEsol": 2.28, "RPBE": 2.45}, {"member": "amorphous Ti₄₂Si₈N₅₀", "r²SCAN": 1.78, "PBEsol": 1.54, "RPBE": 1.82}, {"member": "amorphous Ti₃₅Si₂₂N₄₃"}]}]}